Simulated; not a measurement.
{"material": "amorphous Hf₇₁Zr₁₉Si₁₀ oxynitride with 32% N", "family": "amorphous high-κ oxides", "design": {"base": "Hf", "second": "Si", "second_percent": 10, "third": "Zr", "third_percent": 19, "fourth": null, "fourth_percent": 0, "nitrogen": 32}, "nominal_atomic_percent": {"Hf": 26.06, "N": 20.25, "O": 43.04, "Si": 3.67, "Zr": 6.97}, "method": "One cell of this glass, which learned potentials quenched from the melt and DFT then relaxed. One cell's values scatter about the glass's. Springs kept the hot anions from pairing. So fast a quench leaves more disorder than a real glass has, and the composition may really crystallise or unmix. VASP then calculated the cells in r²SCAN+rVV10 at one k-point, without spin. A cell counts as relaxed if no force is over 0.15 eV/Å. A learned potential proposes how the ions follow a strain or a field, and directions in which it slides are pinned. That can leave one cell's modulus a fifth too high. The moduli are Voigt's averages, an upper bound. Neighbours are counted within 1.32 times the cation's usual distance to its three nearest anions, and their means are over the cations. The mean bond length averages each kind of bond's median. The formation energy is from the elements' crystals and molecules, whose runs had their own cutoff and k-meshes, with no correction. The electrons' responses are plain r²SCAN's. The spectrum is of independent electrons on a finer mesh, with the empty bands raised by HSE06's shift. Tauc's line is fitted where α is 30,000 to 200,000 per cm, and no gap is given where it ends well below the cells' lowest transitions. The index is at 633 nm, from ε∞ in a finite field, with that spectrum's dispersion.", "check_against_measurements": {"summary": "Against measurements on dense films and bulk glasses of oxides and oxynitrides, this method's mean error, and its root-mean-square error in a change, were: density 1% low and 5% (45 cases); Young's modulus 18% low and 21% (29 cases); index 1% high and 3% (34 cases); dielectric constant κ 3% low and 37% (76 cases); Tauc gap 13% low and 23% (31 cases, and 1 with no value). Over amorphous materials of all sorts, they were 1% high and 2% for 50 bond lengths, and 1% high and 13% for 53 coordination numbers. No formation energy or thermal conductivity was compared.", "properties": {"density": {"bar": "met", "least_change_taken_as_resolved": "12%"}, "Young's modulus": {"bar": "missed, with an error in a change of 21% (23% among films), against a bar of 11% and 64% for predicting no change", "least_change_taken_as_resolved": "26%"}, "refractive index": {"bar": "missed, with an error in a change of 4.1% among films, against a bar of 3.5% and 19% for predicting no change", "least_change_taken_as_resolved": "7%"}, "dielectric constant κ": {"bar": "missed, with an error in a change of 37% (45% among films), against a bar of 15% and 90% for predicting no change", "least_change_taken_as_resolved": "57%"}, "Tauc gap": {"bar": "missed, with an error in a change of 23%, against a bar of 9% and 39% for predicting no change", "least_change_taken_as_resolved": "26%"}, "mean bond length": {"bar": "missed, with an error in a change of 2.7% among films, against a bar of 2% and 22% for predicting no change", "least_change_taken_as_resolved": "4%"}, "mean coordination number": {"bar": "missed, with an error in a change of 13% (15% among films), against a bar of 10% and 69% for predicting no change", "least_change_taken_as_resolved": "17%"}}}, "atoms_in_the_cell": {"Hf": 26, "N": 20, "O": 42, "Si": 3, "Zr": 7}, "density_g_per_cm3": 8.523, "youngs_modulus_gpa": 163.442, "mean_coordination": 5.917, "mean_bond_length_angstrom": 2.113, "formation_energy_ev_per_atom": -2.979, "static_dielectric_constant": 20.055, "refractive_index": 2.308, "tauc_gap_ev": 3.886, "bulk_modulus_gpa": 145.576, "shear_modulus_gpa": 62.246, "electronic_dielectric_constant": 5.075, "hse06_gap_between_levels_at_gamma_ev": 4.096, "failures": [], "structure_from_the_learned_potential": {"cubic_cell_side_angstrom": 10.72, "positions_angstrom": {"Hf": [[10.452, 8.769, 7.014], [8.673, 10.174, 4.477], [1.762, 2.191, 2.27], [3.948, 3.829, 4.297], [4.879, 9.64, 4.55], [5.166, 10.459, 1.241], [6.646, 4.844, 3.306], [3.612, 2.062, 6.887], [5.818, 4.412, 8.788], [10.393, 5.591, 7.961], [6.06, 9.976, 7.326], [8.253, 7.576, 9.018], [5.286, 7.256, 1.284], [3.205, 4.937, 0.943], [10.317, 1.317, 7.661], [1.866, 7.228, 9.775], [10.21, 9.875, 10.055], [1.631, 7.93, 4.613], [9.484, 3.234, 3.185], [2.805, 9.957, 7.815], [3.815, 2.092, 10.238], [4.825, 7.578, 8.96], [2.872, 6.023, 6.905], [2.043, 9.478, 1.895], [0.163, 3.145, 10.366], [9.555, 6.359, 4.987]], "N": [[3.799, 6.79, 10.603], [2.896, 7.868, 8.102], [9.898, 1.335, 9.707], [1.434, 1.603, 6.623], [6.841, 10.416, 5.342], [2.805, 3.995, 6.101], [6.611, 8.052, 7.921], [1.046, 7.901, 2.664], [4.081, 0.016, 6.352], [4.773, 5.849, 7.706], [8.279, 8.903, 2.806], [0.45, 2.485, 4.178], [7.564, 6.65, 4.582], [10.044, 5.36, 3.266], [9.731, 4.666, 6.186], [7.796, 3.557, 4.607], [7.249, 6.409, 1.931], [9.184, 8.042, 0.272], [2.113, 3.089, 0.255], [6.427, 8.922, 0.548]], "O": [[8.53, 10.565, 0.551], [5.705, 1.283, 0.087], [8.757, 5.624, 9.101], [7.112, 4.55, 7.101], [9.907, 10.636, 6.099], [3.0, 1.759, 4.061], [4.706, 5.508, 2.241], [4.625, 9.66, 8.829], [6.424, 6.19, 10.02], [1.014, 0.257, 2.774], [7.373, 3.415, 9.858], [1.317, 9.11, 0.012], [10.554, 2.49, 1.577], [3.009, 6.642, 4.997], [7.026, 0.619, 8.394], [5.325, 5.214, 4.874], [5.7, 8.13, 3.248], [1.559, 9.403, 6.089], [3.245, 0.772, 1.145], [4.615, 4.005, 10.522], [9.025, 9.446, 8.475], [5.122, 2.482, 5.591], [9.945, 4.805, 0.374], [4.765, 2.767, 8.367], [5.14, 8.217, 5.88], [8.729, 2.297, 6.863], [7.848, 3.735, 1.901], [10.094, 8.401, 4.93], [0.693, 10.196, 8.333], [2.88, 9.528, 3.946], [5.546, 0.288, 3.08], [5.494, 3.1, 3.12], [8.502, 1.199, 3.586], [0.747, 6.709, 6.256], [1.431, 5.997, 0.687], [1.651, 5.524, 8.572], [0.104, 3.441, 8.259], [9.025, 7.156, 7.052], [2.961, 1.078, 8.754], [3.925, 8.896, 1.525], [0.022, 7.56, 8.818], [2.602, 4.022, 2.748]], "Si": [[8.049, 9.053, 1.093], [8.278, 3.732, 6.243], [7.282, 7.593, 3.204]], "Zr": [[6.549, 1.78, 4.304], [10.497, 6.618, 1.697], [1.594, 0.552, 4.823], [6.232, 6.573, 6.26], [7.675, 1.389, 9.997], [0.836, 3.46, 5.885], [7.937, 5.054, 0.348]]}}, "structure_relaxed_by_dft": {"cubic_cell_side_angstrom": 10.716, "positions_angstrom": {"Hf": [[10.45, 8.757, 7.013], [8.675, 10.184, 4.47], [1.773, 2.184, 2.264], [3.939, 3.87, 4.29], [4.864, 9.65, 4.542], [5.152, 10.461, 1.232], [6.643, 4.85, 3.305], [3.613, 2.076, 6.886], [5.809, 4.421, 8.783], [10.386, 5.586, 7.967], [6.058, 9.982, 7.325], [8.249, 7.586, 9.022], [5.28, 7.248, 1.293], [3.199, 4.933, 0.948], [10.299, 1.299, 7.664], [1.855, 7.227, 9.775], [10.211, 9.873, 10.061], [1.634, 7.9, 4.614], [9.484, 3.197, 3.183], [2.782, 9.961, 7.808], [3.829, 2.096, 10.22], [4.828, 7.59, 8.97], [2.87, 6.014, 6.914], [2.059, 9.471, 1.891], [0.178, 3.143, 10.361], [9.546, 6.365, 4.989]], "N": [[3.787, 6.786, 10.608], [2.893, 7.864, 8.109], [9.908, 1.327, 9.718], [1.426, 1.584, 6.622], [6.832, 10.444, 5.33], [2.79, 3.982, 6.101], [6.615, 8.066, 7.908], [1.067, 7.882, 2.658], [4.051, 0.017, 6.32], [4.778, 5.866, 7.703], [8.277, 8.898, 2.808], [0.452, 2.467, 4.174], [7.561, 6.644, 4.579], [10.026, 5.366, 3.262], [9.728, 4.669, 6.185], [7.787, 3.559, 4.604], [7.24, 6.408, 1.928], [9.187, 8.05, 0.28], [2.126, 3.081, 0.263], [6.424, 8.916, 0.527]], "O": [[8.531, 10.566, 0.565], [5.707, 1.284, 0.076], [8.755, 5.634, 9.11], [7.111, 4.542, 7.11], [9.881, 10.61, 6.107], [3.012, 1.761, 4.039], [4.699, 5.505, 2.257], [4.614, 9.673, 8.809], [6.419, 6.199, 10.006], [1.022, 0.247, 2.767], [7.366, 3.426, 9.857], [1.32, 9.102, 0.015], [10.562, 2.493, 1.574], [2.996, 6.575, 4.975], [7.047, 0.62, 8.393], [5.335, 5.213, 4.886], [5.702, 8.128, 3.249], [1.562, 9.381, 6.089], [3.241, 0.756, 1.13], [4.613, 4.007, 10.519], [9.024, 9.448, 8.484], [5.113, 2.496, 5.589], [9.945, 4.793, 0.372], [4.766, 2.775, 8.369], [5.146, 8.227, 5.87], [8.739, 2.298, 6.847], [7.844, 3.732, 1.905], [10.111, 8.387, 4.92], [0.683, 10.189, 8.335], [2.873, 9.497, 3.935], [5.537, 0.294, 3.066], [5.483, 3.112, 3.125], [8.503, 1.206, 3.584], [0.746, 6.706, 6.27], [1.423, 5.974, 0.667], [1.651, 5.508, 8.575], [0.095, 3.423, 8.256], [9.013, 7.158, 7.048], [2.962, 1.089, 8.737], [3.935, 8.884, 1.525], [0.007, 7.554, 8.82], [2.591, 4.023, 2.742]], "Si": [[8.04, 9.057, 1.094], [8.273, 3.736, 6.237], [7.28, 7.59, 3.203]], "Zr": [[6.53, 1.793, 4.312], [10.499, 6.62, 1.702], [1.624, 0.541, 4.816], [6.233, 6.585, 6.259], [7.68, 1.406, 10.007], [0.823, 3.437, 5.897], [7.94, 5.053, 0.343]]}}, "run_times": ["melt and quench on the learned potential PET-MAD-S 1.6 (with VASP's single points, to correct its pressure), 6 runs (98 to 101 atoms): 6,538 to 8,985 s each on 4 vCPUs (AMD EPYC).", "r²SCAN+rVV10 relaxation in VASP, 6 runs (98 to 101 atoms): 463 to 1,899 s each on 16 vCPUs (AMD EPYC, Intel Xeon).", "r²SCAN response to a field in VASP, 4 runs (98 to 101 atoms): 1,101 to 2,861 s each on 16 vCPUs (AMD EPYC, Intel Xeon).", "r²SCAN+rVV10 force constants in VASP, 4 runs (98 to 101 atoms): 629 to 1,073 s each on 16 vCPUs (AMD EPYC, Intel Xeon).", "r²SCAN+rVV10 elastic constants in VASP, 6 runs (98 to 101 atoms): 884 to 1,282 s each on 16 vCPUs (AMD EPYC, Intel Xeon).", "HSE06 levels in VASP, 4 runs (98 to 101 atoms): 287 to 358 s each on 16 vCPUs (AMD EPYC, Intel Xeon).", "r²SCAN optical spectrum in VASP, 4 runs (98 to 101 atoms): 326 to 849 s each on 16 vCPUs (AMD EPYC)."]}